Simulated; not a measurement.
{"formula": "Ca3Ga2P4", "space_group": "C2/c", "property": "point defect", "of": {"defect": "C on P's site", "site": ["P", "8f", 0.1539, 0.088, 0.9382]}, "method": {"name": "HSE06 supercell at one k-point, with the atoms held where r²SCAN left them after a search in PBEsol, and corrected for its size", "program": "VASP 6.6.1, with our DFT code for the band gap and the permittivities, and pydefect 0.10.1 for the correction", "known_error": "Only two deep acceptors' levels were checked, which were 0.06 and 0.13 eV deeper than measured."}, "notes": ["Only the nearest neighbours are listed, so longer bonds may be left out.", "A shallow level's depth isn't the hybrid's own, since the model takes its mass and permittivity from the study in r²SCAN.", "The remaining notes are on the crystal's structure and ground state.", "The gap in r²SCAN is typically 20 to 30% too narrow, by our tests."], "values": {"host_band_gap_eV": 1.69, "stable_charges": [0, -1], "transition_levels": [{"charges": "0/-1", "above_valence_band_eV": 0.01, "below_conduction_band_eV": 1.67, "kind": "shallow acceptor"}]}, "structure": {"cell": {"a": 12.619, "b": 9.851, "c": 6.454, "beta": 91.02}, "sites": [["Ca", "4e", 0, 0.1004, 0.25], ["Ca", "8f", 0.1215, 0.3728, 0.9759], ["Ga", "8f", 0.2026, 0.1213, 0.5918], ["P", "8f", 0.1141, 0.3279, 0.4785], ["P", "8f", 0.1539, 0.088, 0.9382]], "relaxed_in": "r²SCAN", "starting_structure": "a calculated one from the Materials Project"}, "ground_state": {"method": "r²SCAN", "program": "our DFT code", "energy_above_hull_meV_per_atom": 0, "magnetic_order": "none"}, "notes_on_the_results": {"notes": ["Charges from +1 to −1 were calculated, in a supercell of 54 atoms whose images lie 9.9 Å apart. There, at one mean-value k-point, away from Γ, VASP relaxed seven defect structures with PBEsol, and then, with r²SCAN, the best at each charge that the defect held. A relaxation stops, often at its first step in the second functional, once it is predicted to gain under 4 meV more in the first or 8 meV in the second, and that gain is counted. One that runs out of steps may have up to 50 meV left. The size correction (after Kumagai and Oba) uses a static permittivity of 15 to 24 by axis. Of two sites it is on the one that is lowest at a charge of −1, by 0.75 eV in PBEsol. Its other charges were started only there, and on another site its levels may differ.", "VASP then ran HSE06 on two of the defect's structures and on the perfect cell, with the atoms held. Those are the states that were stable in r²SCAN or might become so, and the hybrid hasn't tested any other charge. The valence-band top is the perfect cell's highest level, moved by r²SCAN's step from its k-point to the true top, and the gap of 1.7 eV is HSE06's by our DFT code.", "As the Fermi level rises through the gap, the defect's charge goes from 0 to −1. (0/−1) is shallow: no deeper state of its hole was found, and a hydrogen-like model with a calculated band mass of 0.35 free-electron masses binds it by roughly 0.014 eV. No positive state was found to be stable in the gap.", "Counting from the valence-band top, the study from r²SCAN's energies, in the same gap, has (0/−1) at 0.02 eV.", "At a charge of −1, it has 2 Ga at 2.01 Å and 4 Ca at 2.58 to 2.80 Å, where P had 2 Ga at 2.36 Å and 4 Ca at 2.82 to 2.93 Å."]}, "run_times": {"this_property": ["Our DFT code, r²SCAN single point (18 atoms, 24 k-points): 9 s on 4 vCPUs (AMD EPYC).", "Our DFT code, HSE06 single point with band energies (18 atoms, 50 k-points, bands at 3 k-points): 3.1 min on 32 vCPUs (AMD EPYC).", "Our DFT code, r²SCAN single point with band energies (18 atoms, 50 k-points, bands at 4 k-points): 15 s on 4 vCPUs (AMD EPYC).", "Our DFT code, r²SCAN DFPT Γ-point phonons, permittivity and Born charges with their ground state (18 atoms, 72 k-points, further k-points of its own for the field's response): 3.2 min on 16 vCPUs (AMD EPYC).", "pydefect, finite-size charge corrections, 9 runs: 2 to 3 s each on 4 vCPUs, summing to 19 s.", "Its runs, timed or not, include those on the perfect crystal, and the semilocal search for the defect's structures."]}}